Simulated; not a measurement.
{"material": "amorphous SiO₂/largely crystalline HfO₂ with an oxide layer of 75% Sc and 25% Ge", "family": "dipole layers between amorphous silica and largely crystalline hafnia", "design": {"dopant": "Ge", "codopant": "Sc", "share": 75}, "added_cations_1e14_per_cm2": {"Ge": 1.81, "Sc": 5.44}, "method": "Learned potentials made this structure. NEP89 quenched the two films, and PET-MAD relaxed them, and then, with every mass set to 25 u, melted the middle of the stack at 5000 K, held it at 3200 K for 4.5 ps, cooled it to 1400 K in 9 ps and then to 100 K, and relaxed it. r²SCAN at 500 eV (PAW, Γ point, dipole correction) then relaxed it for up to 12 steps, towards 0.12 eV/Å. Atoms tagged 0 stayed where the potentials put them, and those tagged 2 moved as one body. The undoped stacks' and crystalline oxides' values were calculated beforehand in the DFT code, with the same PAW files. A threshold shift is the vacuum step of a blank, which is the same stack with a layer of HfO₂, less this stack's.", "check_against_measurements": "This method missed its check: for six elements, differences between mean shifts were 0.32 V off, where 0.25 was allowed and predicting no change gives 0.44. That supports a large change's direction, and not its size. The other quantities are unchecked. No measured shift was compared for Ge. Measured with Sc alone, in other stacks: −0.05 V for a whole film of its oxide, with fixed charge taken out (Adachi et al., ECS Transactions 11(4), 157, 2007).", "limits": "There is no silicon channel, gate metal or fixed charge, and the layer was put at the interface by hand. The potentials have no explicit long-range electrostatics. PET-MAD's energies favour large dipoles more than r²SCAN's do, so it probably exaggerates differences between layers. The slab's free faces can set its gap. The melt's height is fixed by an assumed volume for each oxide, which the added thickness mostly repeats.", "note": "This is one small glass. Its step scatters from glass to glass by 0.6 to 1.2 V, depending on the layer, so only the mean of many is a prediction. A state's shares are as the DFT code divides it among the atoms, and another division would give other shares.", "zero_of_the_shifts": "The blank only adds HfO₂ to HfO₂, which should shift nothing, yet its vacuum step lies 0.26 ± 0.05 V from that of the stack with no layer, for an unknown cause. So the zero of these shifts is unsure by about that much, and those from the blank were mostly more negative than the measured ones. This layer's mean shift is negative from the blank and positive from the stack with no layer, so the calculation doesn't show which way it moves a threshold.", "threshold_shift_of_all_cells_V": {"mean": -0.05, "standard_error": 0.074, "cells": 128, "mean_from_the_stack_with_no_layer": 0.215}, "r2SCAN": {"vacuum_step_hafnia_less_silica_eV": -0.918, "slab_gap_eV": 4.06, "highest_filled_state_shares": {"O": 0.94, "Si": 0.0, "Hf": 0.06, "Ge": 0.0, "Sc": 0.0}, "lowest_empty_state_shares": {"O": 0.44, "Si": 0.01, "Hf": 0.12, "Ge": 0.2, "Sc": 0.22}, "threshold_shift_V": -0.7, "largest_force_left_eV_per_angstrom": 0.079, "dopants": {"Ge": {"effective_coordination_number": 3.97, "oxygen_bond_angstrom": 1.75, "share_of_its_oxygens_on_Si": 0.14, "share_of_its_oxygens_on_Hf": 0.71}, "Sc": {"effective_coordination_number": 4.98, "oxygen_bond_angstrom": 2.085, "share_of_its_oxygens_on_Si": 0.38, "share_of_its_oxygens_on_Hf": 0.71}}, "Si_O_Si_bridges": 42, "oxygens_on_one_Si": 12, "O_O_bonds": 0}, "structure_from_the_learned_potentials": {"cell_angstrom": [10.5, 10.5, 29.0], "elements": "O O O O O O Si Si O Si Si O Si Si O O O Si O O O O O Si O Si O O O O O O Si O O Si Si Si O Si O O O O Si O O O Si O O Si Si Si O Si O O O Si O Si O O O Si O O O Si O O O Hf O Hf O O Hf O O O O O Hf Hf O O O O O O Hf O Hf O O O O Hf O O O O O O Hf Hf Hf Hf O O Hf O O O Hf Hf O O O Hf O O O Hf Hf Hf O Hf O O O Hf Hf O O Hf O O O O O Hf O O O O O O O O O Ge O O Sc O O Sc Ge Sc Sc Sc Sc", "tags": "010010110101110000001111100001100101110110010101000011100010001111111111211221122212122212112112111122211112121122222122212122222121121112112111111111111111111111111", "positions_angstrom": [[6.141, 8.973, 7.459], [1.065, 1.139, 12.194], [9.391, 1.949, 9.219], [10.166, 5.298, 6.413], [0.934, 7.726, 9.999], [6.963, 2.756, 8.572], [8.353, 3.209, 9.34], [0.672, 9.674, 14.585], [1.742, 6.793, 5.641], [4.395, 8.629, 10.595], [8.683, 5.002, 7.019], [9.056, 0.503, 11.323], [8.203, 5.309, 11.328], [1.689, 1.383, 16.487], [5.403, 3.307, 6.614], [3.148, 7.397, 7.818], [1.824, 9.548, 8.142], [3.17, 6.574, 6.413], [3.683, 3.306, 8.592], [4.172, 9.455, 9.208], [5.784, 9.077, 11.304], [9.524, 2.198, 13.435], [0.144, 7.565, 12.571], [3.902, 3.194, 10.213], [3.221, 8.71, 11.725], [0.199, 6.823, 6.164], [8.494, 9.266, 6.735], [4.538, 7.1, 5.685], [6.724, 8.22, 5.164], [5.002, 2.105, 10.783], [1.813, 3.291, 13.609], [7.877, 6.436, 6.798], [0.592, 8.653, 8.729], [2.528, 2.854, 10.982], [10.077, 9.801, 9.213], [9.05, 0.417, 9.705], [3.238, 8.644, 13.367], [6.005, 9.598, 12.815], [7.638, 0.006, 8.973], [0.457, 6.756, 11.206], [4.714, 9.247, 13.741], [3.407, 5.007, 6.665], [8.854, 4.558, 8.593], [3.034, 7.196, 14.086], [5.357, 8.448, 6.102], [9.519, 6.054, 10.79], [4.016, 9.436, 6.444], [0.34, 5.299, 14.463], [8.147, 7.855, 5.953], [7.968, 3.675, 6.334], [6.979, 1.038, 6.626], [7.304, 10.127, 7.447], [5.255, 1.939, 12.38], [5.342, 5.747, 10.056], [7.266, 8.908, 13.566], [4.506, 4.257, 7.58], [0.11, 7.644, 7.565], [5.345, 5.358, 8.494], [8.081, 5.547, 12.96], [3.329, 9.028, 7.893], [9.567, 7.525, 5.185], [6.842, 2.643, 6.962], [8.17, 3.722, 10.88], [9.988, 10.062, 13.555], [6.195, 0.689, 12.715], [9.978, 0.899, 12.617], [4.5, 4.588, 10.809], [0.358, 8.279, 15.355], [4.525, 7.087, 10.229], [2.22, 2.227, 12.452], [2.124, 9.651, 13.898], [3.729, 1.755, 13.057], [10.272, 3.6, 23.834], [4.77, 1.646, 19.665], [5.91, 6.911, 14.945], [10.27, 10.291, 22.309], [5.02, 9.172, 22.021], [7.144, 7.608, 19.387], [3.137, 9.191, 18.23], [5.019, 6.45, 21.822], [5.021, 3.921, 22.012], [6.768, 3.601, 23.832], [10.188, 10.435, 20.195], [8.52, 9.176, 22.016], [5.243, 6.674, 19.709], [6.77, 5.039, 22.302], [10.272, 6.407, 23.774], [10.268, 1.157, 23.786], [6.667, 5.264, 20.248], [1.519, 9.171, 22.017], [7.487, 1.356, 17.82], [3.432, 5.405, 20.106], [1.519, 7.698, 23.406], [3.181, 0.116, 20.136], [3.438, 4.324, 18.358], [8.521, 3.926, 22.02], [9.036, 9.314, 17.746], [9.869, 7.558, 19.651], [6.49, 2.498, 20.269], [4.181, 6.42, 15.871], [5.028, 1.2, 21.825], [8.52, 6.453, 21.819], [3.267, 8.847, 23.836], [7.154, 10.471, 20.144], [3.867, 8.084, 19.612], [1.844, 0.497, 17.876], [4.327, 3.108, 15.1], [1.52, 2.452, 23.411], [8.491, 5.899, 19.604], [5.019, 7.7, 23.409], [8.211, 3.835, 18.702], [4.871, 0.203, 18.131], [10.272, 5.037, 22.303], [3.27, 6.404, 23.778], [1.524, 6.448, 21.82], [10.268, 8.848, 23.833], [3.27, 10.285, 22.308], [8.571, 9.101, 19.625], [6.769, 6.407, 23.777], [6.77, 8.849, 23.835], [8.521, 1.205, 21.825], [1.358, 1.245, 19.752], [1.522, 3.919, 22.016], [4.776, 5.939, 17.865], [3.271, 3.598, 23.833], [3.271, 5.037, 22.303], [8.519, 7.703, 23.404], [5.022, 2.453, 23.407], [3.272, 1.156, 23.777], [8.204, 1.861, 19.803], [1.516, 1.198, 21.828], [3.751, 8.189, 16.642], [5.113, 3.076, 18.142], [6.77, 10.291, 22.31], [7.116, 3.298, 17.034], [1.431, 8.032, 18.191], [10.297, 2.413, 19.295], [8.52, 2.453, 23.411], [9.398, 5.969, 17.716], [6.013, 4.35, 15.685], [6.774, 1.158, 23.785], [10.264, 5.098, 20.216], [2.944, 2.633, 19.516], [10.115, 7.795, 17.244], [4.164, 4.959, 13.992], [3.341, 4.507, 16.271], [5.813, 3.159, 13.267], [8.871, 3.575, 16.149], [0.864, 2.776, 16.614], [8.497, 7.43, 15.613], [1.524, 5.028, 18.258], [1.589, 5.667, 11.568], [5.94, 1.801, 15.835], [6.16, 0.473, 16.967], [6.524, 9.406, 16.354], [3.148, 1.696, 15.905], [10.362, 3.33, 14.794], [0.735, 0.455, 15.575], [6.804, 5.918, 10.724], [1.305, 6.445, 19.692], [7.046, 8.247, 15.187], [2.141, 5.381, 13.393], [9.669, 6.791, 14.034], [6.225, 5.06, 13.833], [10.245, 3.989, 17.939]]}, "structure_after_r2SCAN": {"cell_angstrom": [10.5, 10.5, 29.0], "elements": "O O O O O O Si Si O Si Si O Si Si O O O Si O O O O O Si O Si O O O O O O Si O O Si Si Si O Si O O O O Si O O O Si O O Si Si Si O Si O O O Si O Si O O O Si O O O Si O O O Hf O Hf O O Hf O O O O O Hf Hf O O O O O O Hf O Hf O O O O Hf O O O O O O Hf Hf Hf Hf O O Hf O O O Hf Hf O O O Hf O O O Hf Hf Hf O Hf O O O Hf Hf O O Hf O O O O O Hf O O O O O O O O O Ge O O Sc O O Sc Ge Sc Sc Sc Sc", "tags": "010010110101110000001111100001100101110110010101000011100010001111111111211221122212122212112112111122211112121122222122212122222121121112112111111111111111111111111", "positions_angstrom": [[6.141, 8.973, 7.459], [0.979, 1.121, 12.152], [9.391, 1.949, 9.219], [10.166, 5.298, 6.413], [0.903, 7.713, 9.996], [6.963, 2.756, 8.572], [8.352, 3.21, 9.343], [0.527, 9.618, 14.518], [1.742, 6.793, 5.641], [4.337, 8.62, 10.593], [8.683, 5.002, 7.019], [8.965, 0.481, 11.286], [8.117, 5.324, 11.328], [1.382, 1.37, 16.391], [5.403, 3.307, 6.614], [3.148, 7.397, 7.818], [1.824, 9.548, 8.142], [3.17, 6.574, 6.413], [3.683, 3.306, 8.592], [4.172, 9.455, 9.208], [5.73, 9.042, 11.298], [9.398, 2.117, 13.38], [0.295, 7.397, 12.61], [3.848, 3.18, 10.208], [3.136, 8.762, 11.685], [0.199, 6.823, 6.164], [8.494, 9.266, 6.735], [4.538, 7.1, 5.685], [6.724, 8.22, 5.164], [4.926, 2.069, 10.762], [1.701, 3.292, 13.568], [7.877, 6.436, 6.798], [0.592, 8.653, 8.729], [2.456, 2.833, 10.938], [10.077, 9.801, 9.213], [9.043, 0.416, 9.686], [3.127, 8.665, 13.327], [5.91, 9.598, 12.798], [7.638, 0.006, 8.973], [0.431, 6.686, 11.156], [4.604, 9.26, 13.71], [3.407, 5.007, 6.665], [8.854, 4.558, 8.593], [2.912, 7.198, 13.983], [5.357, 8.448, 6.102], [9.418, 6.119, 10.812], [4.016, 9.436, 6.444], [0.121, 5.267, 14.404], [8.147, 7.855, 5.953], [7.968, 3.675, 6.334], [6.979, 1.038, 6.626], [7.304, 10.127, 7.447], [5.171, 1.932, 12.362], [5.277, 5.744, 10.056], [7.16, 8.9, 13.55], [4.506, 4.257, 7.58], [0.11, 7.644, 7.565], [5.345, 5.358, 8.494], [7.956, 5.544, 12.95], [3.329, 9.028, 7.893], [9.567, 7.525, 5.185], [6.842, 2.643, 6.962], [8.14, 3.742, 10.87], [9.904, 9.939, 13.402], [6.104, 0.683, 12.701], [9.897, 0.841, 12.569], [4.458, 4.568, 10.797], [0.182, 8.248, 15.311], [4.43, 7.067, 10.247], [2.113, 2.232, 12.41], [2.016, 9.647, 13.909], [3.626, 1.772, 13.029], [9.868, 3.588, 23.694], [4.366, 1.634, 19.507], [5.719, 6.902, 14.878], [9.866, 10.279, 22.168], [4.617, 9.16, 21.881], [6.774, 7.582, 19.242], [2.815, 9.173, 18.108], [4.616, 6.438, 21.682], [4.617, 3.909, 21.872], [6.365, 3.589, 23.691], [9.794, 10.42, 20.059], [8.116, 9.164, 21.876], [4.882, 6.657, 19.586], [6.366, 5.027, 22.162], [9.869, 6.395, 23.634], [9.864, 1.145, 23.645], [6.285, 5.241, 20.116], [1.116, 9.159, 21.877], [7.14, 1.339, 17.685], [3.025, 5.408, 19.954], [1.116, 7.686, 23.265], [2.795, 0.112, 20.001], [3.057, 4.314, 18.2], [8.117, 3.914, 21.88], [8.715, 9.29, 17.618], [9.499, 7.543, 19.506], [6.084, 2.482, 20.105], [3.96, 6.407, 15.777], [4.624, 1.188, 21.684], [8.116, 6.441, 21.679], [2.864, 8.835, 23.696], [6.771, 10.45, 19.995], [3.606, 8.133, 19.49], [1.495, 0.465, 17.762], [3.996, 3.12, 14.984], [1.116, 2.44, 23.27], [8.108, 5.883, 19.466], [4.616, 7.688, 23.268], [7.832, 3.828, 18.569], [4.506, 0.201, 17.967], [9.869, 5.025, 22.162], [2.867, 6.392, 23.638], [1.121, 6.436, 21.68], [9.865, 8.836, 23.692], [2.866, 10.273, 22.167], [8.19, 9.083, 19.481], [6.366, 6.395, 23.636], [6.367, 8.837, 23.694], [8.118, 1.193, 21.684], [0.961, 1.226, 19.618], [1.118, 3.906, 21.876], [4.438, 5.896, 17.762], [2.868, 3.586, 23.693], [2.868, 5.025, 22.163], [8.116, 7.691, 23.264], [4.618, 2.441, 23.266], [2.869, 1.144, 23.637], [7.808, 1.85, 19.675], [1.113, 1.186, 21.687], [3.465, 8.158, 16.542], [4.705, 3.04, 17.968], [6.367, 10.279, 22.169], [6.789, 3.278, 16.897], [1.131, 8.001, 18.133], [9.904, 2.399, 19.187], [8.117, 2.441, 23.271], [9.043, 5.946, 17.6], [5.669, 4.376, 15.62], [6.371, 1.146, 23.645], [9.877, 5.067, 20.071], [2.536, 2.631, 19.363], [9.809, 7.769, 17.176], [3.962, 4.947, 13.836], [2.99, 4.554, 16.102], [5.727, 3.17, 13.2], [8.542, 3.561, 16.013], [0.541, 2.748, 16.545], [8.306, 7.414, 15.536], [1.147, 5.025, 18.108], [1.506, 5.518, 11.411], [5.619, 1.784, 15.677], [5.815, 0.465, 16.824], [6.237, 9.38, 16.28], [2.837, 1.714, 15.827], [10.104, 3.325, 14.736], [0.468, 0.446, 15.44], [6.734, 5.938, 10.713], [0.947, 6.408, 19.57], [6.844, 8.231, 15.149], [1.926, 5.425, 13.313], [9.512, 6.791, 13.962], [6.009, 5.055, 13.767], [9.883, 3.984, 17.856]]}, "run_times": ["melt and quench of 2 cells with the learned potential PET-MAD, 64 runs (165 atoms): 1,991 to 5,880 s each on 4 vCPUs (AMD EPYC, Intel Xeon).", "r²SCAN relaxation, 128 runs (165 atoms): 129 to 1,307 s each on 16 vCPUs (AMD EPYC, Intel Xeon).", "HSE06 single point, 4 runs (165 atoms): 437 to 1,139 s each on 16 vCPUs (AMD EPYC, Intel Xeon)."]}